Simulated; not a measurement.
{"formula": "Cs2CoI4", "space_group": "Pnma", "property": "Bader charges", "method": {"name": "r²SCAN+U+rVV10 (U = 2.3 eV on Co), with Bader's analysis of the density", "program": "our DFT code", "known_error": "In our tests on over 100 crystals, our DFT code's and VASP's mean charges of an element differed by 0.01 e in the median, and by about 0.3 e at most, in perchlorates, where our DFT code's match a calculation with all the electrons."}, "notes": ["A Bader charge is not an oxidation state: in a salt it's usually smaller, and in an alloy it also counts how the atoms share the space.", "Our own script averages the atoms' charges, and gives any maximum of the density on a bond between two like atoms of a non-metal or metalloid to those atoms.", "The values leave out spin–orbit coupling.", "The remaining notes are on the crystal's structure and ground state.", "In our tests on five chlorides and bromides, the gap in r²SCAN with a U was up to 1.5 eV too narrow.", "With spin–orbit coupling a gap in r²SCAN+U+rVV10 is usually too narrow, so it needn't be nearer the real one than the gap without.", "r²SCAN+U+rVV10 can choose the wrong magnetic order, or give one to a crystal that really has none."], "caution": "The crystal's structure or ground state is in some doubt; see the notes after the results.", "structure": {"cell": {"a": 10.806, "b": 8.198, "c": 14.219}, "sites": [["Cs", "4c", 0.0242, 0.25, 0.1634], ["Cs", "4c", 0.3681, 0.25, 0.8989], ["Co", "4c", 0.2644, 0.25, 0.5774], ["I", "4c", 0.1859, 0.25, 0.4043], ["I", "4c", 0.5038, 0.25, 0.6051], ["I", "8d", 0.1702, 0.5079, 0.6541]], "relaxed_in": "r²SCAN+U+rVV10 (U = 2.3 eV on Co)", "starting_structure": "a calculated one from the Materials Project"}, "values": {"mean_charges_e": {"Cs": 0.84, "Co": 0.87, "I": -0.64}, "mean_basin_volumes_Å3": {"Cs": 41.5, "Co": 15.2, "I": 54.1}}, "ground_state": {"method": "r²SCAN+U+rVV10", "program": "our DFT code", "energy_above_hull_meV_per_atom": 0, "magnetic_order": "antiferromagnetic"}, "notes_on_the_results": {"notes": ["The remaining notes are on the crystal's structure and ground state.", "The ground state's band edges weren't searched for again with spin–orbit coupling, so its gap with that may be too wide."]}, "run_times": {"this_property": ["Our DFT code, r²SCAN+U+rVV10 single point with Bader charges (56 atoms, 24 k-points, spin-polarised): 7.9 min on 32 vCPUs (AMD EPYC)."]}}